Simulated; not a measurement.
{"title": "On fluorinated wurtzite ZnO(10-10), with 11.9 F per nm², one Zn atom takes 1 NH₃", "sort": "ligand addition", "process": "A model of a step in thermal atomic layer etching. Materials and reagents are varied systematically, so this pair needn't be a known or workable etch.", "surface": "fluorinated wurtzite ZnO(10-10), with 11.9 F per nm². The reacting atom is one of the top Zn atoms, chosen for its bonds to F. It starts with 4 F and 1 O as neighbours, of which no F is terminal.", "notation": "Each energy is that of its equation's right side less the left, so it's negative where energy is released. What isn't in square brackets is a gas.", "series": [{"series": "On fluorides and fluorinated surfaces, a metal atom takes 1 NH₃", "what_changes": "the surface", "here": "fluorinated wurtzite ZnO(10-10), with 11.9 F per nm²"}, {"series": "On fluorinated wurtzite ZnO(10-10), with 11.9 F per nm², one Zn atom takes 1 of a neutral base", "what_changes": "the ligand", "here": "NH₃"}, {"series": "On fluorinated wurtzite ZnO(10-10), with 11.9 F per nm², one Zn atom takes one NH₃ after another", "what_changes": "their number", "here": 1}], "method": {"slab": "The slab was cut from the bulk crystal, with 4 bilayers, of which the lowest 2 are held. Some of the top layer's O were each exchanged for two F, at places that were sought with the learned potential PET-MAD and ranked in r²SCAN+rVV10. That layer is an oxyfluoride, with about a quarter of the F below the surface. Its back has the same ending, which is held too. For this record DFT relaxed all but the 72 held atoms of the slab's 144 (Zn₆₄O₄₈F₃₂), in a periodic cell of 12.23 by 12.23 Å at 116° (1.34 nm²) that is 32.5 Å high.", "dft": "Plane-wave PAW DFT in our DFT code, with a cutoff of 570 eV (around which the plane waves fade out), the Γ point alone, Gaussian smearing of 0.02 eV and a dipole correction. Each gas is one molecule in a box, at the same cutoff. Structures were converged on r²SCAN+rVV10's own forces, to 0.03 eV/Å unless a doubt says otherwise, by our optimiser, in which a learned potential only chooses the next point. Each energy is then a single point with a search for lower electronic states, magnetic ones included. The values in HSE06-D3(BJ), rev-vdW-DF2, RPBE and ωB97M-V are such single points on r²SCAN+rVV10's structures, and not those methods' own minima or saddles. RPBE has no dispersion term, so can put a state that dispersion binds, as it does a large adsorbed molecule, far too high.", "search": "Each changed surface was searched with the potential PET-MAD-S 1.6, learned from r²SCAN without spin, with D3(BJ) added, in 144 to 624 relaxations from random starts, short hot dynamics, ligands placed anew and hops of anions. Only forms in which every ligand is whole and bonded to the reacting atom, and no other metal atom has moved by over 1.6 Å, were counted. Those counts include a deeper search, from new starts and with more moves of anions, for the surface without its Zn atom and 2 F. The vacancy was also searched without the limit on moves, which gained 0.1 eV at most. More starts were then made from these states' forms and their relatives' (with other ligands, or more or fewer, on this slab or a like one), and most were first relaxed and ranked with a second learned potential. Such a start led DFT to the given form of [the surface with 1 NH₃ on its Zn atom]. This record's counts and times leave out that ranking, and the starts that weren't kept. Molecules' shapes and spins were searched with the learned potential OrbMol-v2. DFT relaxed the lowest one or few of each, and its own lowest is given. A lower form may exist."}, "known_errors": ["This sort of step hasn't been checked against measurements on surfaces.", "A search with twice the effort and another seed led DFT to a form of one of the changed surfaces over 0.1 eV lower in 11 of 46 repeated cases (by up to 1.33 eV). Those repeats were made without any deeper search. On halides, slabs with 1.5 to 2.1 times the atoms changed 12 cases' energies by 0.076 eV on average (2.1% of their mean size), and by at most 0.22. VASP, on the same structures and where it found the same total moments, changed 26 cases' energies by 0.035 eV on average (1.3% of their mean size), and by at most 0.18. A finer k-mesh changed 24 cases' energies by 0.007 eV on average (0.2% of their mean size), and by at most 0.08.", "With two or more ligands on the atom, one search alone can miss a far lower form. ", "Molecules and crystals passed our check of the changes between like cases, against measured or tabulated enthalpies, which include the vibrations that these energies lack. r²SCAN+rVV10's mean errors, with their shares of the enthalpies' mean size, were 0.17 eV (5%) for 19 sublimations of halides, 0.10 eV (9%) for 13 gaseous dimers and adducts, 0.31 eV (33%) for 9 gas reactions that each exchange two to four F for Cl (half of it from InF₃ alone) and 0.33 eV (35%) for 4 reactions that form gaseous acetylacetonates. In the first two groups its values mostly lie above the enthalpies. On r²SCAN+rVV10's structures the four shares were 4, 8, 50 and 52% in HSE06-D3(BJ); 11, 10, 39 and 46% in rev-vdW-DF2; 43, 42, 41 and 53% in RPBE; 4, 5, 35 and 24% in ωB97M-V.", "Energies are electronic ones, extrapolated to no smearing, with no zero-point, thermal or entropy terms and no spin–orbit coupling. They hold for this slab and coverage, and the slab's size wasn't varied for this case.", "These are differences between minima. No barrier was calculated, nor any decomposition of the ligands, and each gas is the one written molecule, though some would condense or form larger ones."], "values": [{"quantity": "energy to take up the last ligand", "definition": "[the starting surface] + NH₃ → [the surface with 1 NH₃ on its Zn atom]", "eV": {"r²SCAN+rVV10": -1.63, "HSE06-D3(BJ)": -1.63, "rev-vdW-DF2": -1.58, "RPBE": -1.37, "ωB97M-V": -1.67}, "agreement": "The 4 methods with dispersion agree on the sign, and span 0.09 eV, or 6% of r²SCAN+rVV10's value. RPBE, without dispersion, has the same sign as r²SCAN+rVV10."}, {"quantity": "energy for the atom to leave with its ligands", "definition": "[the surface with 1 NH₃ on its Zn atom] → [the surface without its Zn atom and 2 F] + ZnF₂(NH₃)", "eV": {"r²SCAN+rVV10": 3.41, "HSE06-D3(BJ)": 3.29, "rev-vdW-DF2": 2.95, "RPBE": 2.12, "ωB97M-V": 3.41}, "agreement": "The 4 methods with dispersion agree on the sign, and span 0.46 eV, or 13% of r²SCAN+rVV10's value. RPBE, without dispersion, has the same sign as r²SCAN+rVV10."}, {"quantity": "energy for the atom to leave as its plain halide", "definition": "[the starting surface] → [the surface without its Zn atom and 2 F] + ZnF₂", "eV": {"r²SCAN+rVV10": 2.76, "HSE06-D3(BJ)": 2.6, "rev-vdW-DF2": 2.21, "RPBE": 1.41, "ωB97M-V": 2.68}, "agreement": "The 4 methods with dispersion agree on the sign, and span 0.55 eV, or 20% of r²SCAN+rVV10's value. RPBE, without dispersion, has the same sign as r²SCAN+rVV10."}, {"quantity": "energy of the whole removal from this site", "definition": "[the starting surface] + NH₃ → [the surface without its Zn atom and 2 F] + ZnF₂(NH₃)", "eV": {"r²SCAN+rVV10": 1.78, "HSE06-D3(BJ)": 1.66, "rev-vdW-DF2": 1.38, "RPBE": 0.74, "ωB97M-V": 1.74}, "agreement": "The 4 methods with dispersion agree on the sign, and span 0.40 eV, or 22% of r²SCAN+rVV10's value. RPBE, without dispersion, has the same sign as r²SCAN+rVV10."}], "notes": ["With 1 NH₃, 1 of the surface's own O has changed site. That state's energy includes this, on which the methods can differ much.", "Around the vacancy, 1 of the surface's own O has changed site. That state's energy includes this, on which the methods can differ much."], "states": {"about": "All of these are r²SCAN+rVV10's, unless a key names another method. An atom's number is its place in the cell, and a bonded neighbour is any atom within about 1.3 times the sum of the covalent radii. A slab's gap and edges are those of the whole thin slab at its k-points, surface states and underside included, so they aren't the material's own. Where a molecule has no bound empty level, its LUMO is a state of its box. The dipole is the whole cell's, and is positive where its positive end is on top. Numbers differ from state to state. Positions are those of the reacting atom, its ligands and their bonded neighbours, or of the atoms around a vacancy, with the vacuum along +z.", "each": [{"state": "the starting surface", "formula": "Zn₆₄O₄₈F₃₂", "bonded_neighbours_Å": {"Zn131": "F139 1.92, F144 1.94, F122 2.08, F107 2.23, O117 2.01"}, "bonds_that_tie_it_to_the_surface_Å": {"Zn131": [1.92, 1.94, 2.01, 2.08, 2.23]}, "bader_charges_e": {"Zn131": 1.46}, "gap_eV": {"r²SCAN+rVV10": 1.79, "HSE06-D3(BJ)": 3.08}, "band_edges_from_the_vacuum_eV": {"r²SCAN+rVV10": {"highest_filled": -7.93, "lowest_empty": -6.14}, "HSE06-D3(BJ)": {"highest_filled": -8.88, "lowest_empty": -5.8}}, "dipole_e_Å": -0.04, "positions_Å": "F107 -1.09 4.79 15.83; O117 0.61 7.13 16.27; F122 1.87 4.48 16.88; Zn131 0.19 5.58 17.47; F139 -0.90 4.21 18.26; F144 0.99 6.71 18.82"}, {"state": "the surface with 1 NH₃ on its Zn atom", "formula": "Zn₆₄NH₃O₄₈F₃₂", "other_starts_relaxed_by_dft_lie_higher_by_eV": [0.48, 0.48, 0.55, 0.62], "bonded_neighbours_Å": {"Zn131": "F139 1.92, F144 1.97, O117 1.98, N145 2.01"}, "bonds_that_tie_it_to_the_surface_Å": {"Zn131": [1.92, 1.97, 1.98]}, "ligands'_bonds_to_metal_atoms_Å": ["NH₃: N145–Zn131 2.01"], "rise_from_its_starting_place_Å": 1.07, "bader_charges_e": {"Zn131": 1.39, "N145": -1.14, "sum over the ligands": 0.17}, "gap_eV": {"r²SCAN+rVV10": 1.72, "HSE06-D3(BJ)": 2.99}, "band_edges_from_the_vacuum_eV": {"r²SCAN+rVV10": {"highest_filled": -6.67, "lowest_empty": -4.95}, "HSE06-D3(BJ)": {"highest_filled": -7.59, "lowest_empty": -4.6}}, "dipole_e_Å": 0.84, "positions_Å": "O117 -2.32 7.06 17.04; Zn131 -1.31 6.27 18.54; F139 -1.30 4.35 18.51; F144 0.44 7.19 18.57; N145 -2.31 6.97 20.15; H146 -2.52 7.95 19.96; H147 -1.83 6.90 21.04; H148 -3.20 6.50 20.23"}, {"state": "NH₃", "formula": "NH₃", "bader_charges_e": {"N1": -1.05}}, {"state": "the surface without its Zn atom and 2 F", "formula": "Zn₆₃O₄₈F₃₀", "other_starts_relaxed_by_dft_lie_higher_by_eV": [0.12, 0.54, 0.57], "bonded_neighbours_Å": {"F141": "Zn113 2.04, Zn101 2.05, Zn132 2.16", "F122": "Zn110 1.92, Zn115 1.98", "Zn113": "O126 1.84, O97 1.94, F124 1.99, F141 2.04", "Zn112": "O127 1.84, O95 1.94, F124 1.99, F106 2.04", "Zn101": "O99 1.93, O79 1.94, O76 1.96, F141 2.05", "Zn135": "O128 1.86, O120 1.96, F139 1.93, F106 2.23", "Zn91": "O78 1.94, O96 1.94, O76 1.95, F106 2.04", "O117": "Zn90 1.93, Zn109 1.94, Zn132 1.97, Zn130 2.05"}, "gap_eV": {"r²SCAN+rVV10": 1.8, "HSE06-D3(BJ)": 3.09}, "dipole_e_Å": 0.03, "positions_Å": "Zn91 -0.54 4.08 14.19; Zn101 1.22 6.85 14.25; Zn112 -2.98 5.39 16.13; Zn113 -1.09 8.41 16.19; O117 2.30 10.07 16.04; F122 2.46 4.15 17.10; Zn135 -1.55 2.36 17.23; F141 0.70 7.43 16.14"}, {"state": "ZnF₂(NH₃)", "formula": "ZnNH₃F₂", "bonded_neighbours_Å": {"Zn1": "F3 1.76, F2 1.77, N4 2.12"}, "bader_charges_e": {"Zn1": 1.35, "F2": -0.74, "F3": -0.74, "N4": -1.09}, "homo_lumo_gap_eV": {"r²SCAN+rVV10": 5.92, "HSE06-D3(BJ)": 6.94}, "positions_Å": "Zn1 7.38 6.94 8.04; F2 7.81 6.64 6.36; F3 6.47 6.69 9.53; N4 8.77 8.47 8.51; H5 8.32 9.35 8.74; H6 9.36 8.63 7.70; H7 9.36 8.23 9.30"}, {"state": "ZnF₂", "formula": "ZnF₂", "bonded_neighbours_Å": {"Zn1": "F3 1.71, F2 1.71"}, "bader_charges_e": {"Zn1": 1.36, "F3": -0.68}}]}, "run_times": ["r²SCAN+rVV10 relaxation in our DFT code, with the learned potential PET-MAD choosing the steps, 13 runs (141 to 148 atoms): 41 to 242 s each on 16 vCPUs (AMD EPYC, AMD EPYC 9755, Intel Xeon, Intel Xeon 6975P-C).", "r²SCAN+rVV10 single point in our DFT code, with a search for lower electronic states, 13 runs (141 to 148 atoms): 67 to 200 s each on 16 vCPUs (AMD EPYC, AMD EPYC 9755, Intel Xeon 6975P-C).", "search for low forms with the learned potential PET-MAD and D3(BJ), 6 runs (141 to 148 atoms): 1,267 to 4,819 s each on 16 vCPUs (AMD EPYC, Intel Xeon).", "search for low forms with the learned potential PET-MAD and D3(BJ) (144 atoms): 1,918 s on 32 vCPUs (AMD EPYC).", "rev-vdW-DF2 single point in our DFT code, with a search for lower electronic states, 4 runs (141 to 148 atoms): 48 to 134 s each on 16 vCPUs (AMD EPYC, AMD EPYC 9755, Intel Xeon 6975P-C).", "RPBE single point in our DFT code, with a search for lower electronic states, 4 runs (141 to 148 atoms): 33 to 100 s each on 16 vCPUs (AMD EPYC, AMD EPYC 9755, AMD EPYC 9R45).", "HSE06-D3(BJ) single point in our DFT code, with a search for lower electronic states (144 atoms): 15 s on one H200.", "ωB97M-V single point in our DFT code, with a search for lower electronic states (144 atoms): 29 s on one H200.", "HSE06-D3(BJ) single point in our DFT code, with a search for lower electronic states (148 atoms): 18 s on one H100.", "ωB97M-V single point in our DFT code, with a search for lower electronic states (148 atoms): 40 s on one H100.", "search for a molecule's low forms with the learned potential OrbMol-v2, 3 runs (3 to 7 atoms): 10 to 17 s each on 8 vCPUs (AMD EPYC).", "r²SCAN+rVV10 relaxation of a molecule in our DFT code, with the learned potential OrbMol-v2 choosing the steps, 3 runs (3 to 7 atoms): 15 to 27 s each on 16 vCPUs (AMD EPYC).", "r²SCAN+rVV10 single point of a molecule in our DFT code, with a search for lower electronic states, 3 runs (3 to 7 atoms): 30 to 36 s each on 8 vCPUs (AMD EPYC).", "rev-vdW-DF2 single point of a molecule in our DFT code, with a search for lower electronic states, 3 runs (3 to 7 atoms): 16 to 23 s each on 8 vCPUs (AMD EPYC).", "RPBE single point of a molecule in our DFT code, with a search for lower electronic states, 3 runs (3 to 7 atoms): 10 to 14 s each on 8 vCPUs (AMD EPYC).", "HSE06-D3(BJ) single point of a molecule in our DFT code, with a search for lower electronic states, 3 runs (3 to 7 atoms): 22 to 30 s each on 8 vCPUs (AMD EPYC).", "ωB97M-V single point of a molecule in our DFT code, with a search for lower electronic states, 3 runs (3 to 7 atoms): 60 to 99 s each on 8 vCPUs (AMD EPYC).", "HSE06-D3(BJ) single point in our DFT code, with a search for lower electronic states, 2 runs (141 atoms): 345 to 509 s each on 16 vCPUs (AMD EPYC, Intel Xeon).", "ωB97M-V single point in our DFT code, with a search for lower electronic states, 2 runs (141 atoms): 937 to 1,202 s each on 16 vCPUs (AMD EPYC)."]}